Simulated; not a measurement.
{"formula": "Li2EuGeS4", "space_group": "I-42m", "property": "electric field gradients and quadrupole couplings", "method": {"name": "r²SCAN", "program": "dft", "known_error": "In our tests on 74 crystals, none a known magnet or with a U, 83 quadrupole couplings lay typically 10% from the measured ones, but small ones can be far off, and in four salts with nearly degenerate d orbitals Fe's Mössbauer splittings were mostly 1.6 to 3 times too large."}, "notes": ["The gradients are for atoms at rest. Vzz is the tensor's principal value of largest size. A coupling is the size of eQVzz/h, for the isotope's tabulated quadrupole moment Q (Stone, IAEA, INDC(NDS)-0833, 2021).", "Spin–orbit coupling is left out, which can move the gradients at and beside Eu. In our tests it moved some heavy elements' by next to nothing, and Bi's in Bi₂Se₃ by over half.", "We haven't compared a gradient at Eu with measurement, so the known error doesn't cover it.", "The gradients are those of the magnetic state, whose order, uneven filling of the orbitals or slight distortion can give a site a gradient or an asymmetry that the structure's symmetry forbids. Where it makes a site's atoms differ, the largest is given. An NQR line leaves out the hyperfine field of that order, which would split it.", "The remaining notes are on the crystal's structure and ground state.", "r²SCAN can make the volume of a compound of divalent Eu 5% too small.", "r²SCAN puts europium's filled 4f states too high, so the real gap may be much wider than r²SCAN's.", "r²SCAN can choose the wrong magnetic order, or give one to a crystal that really has none."], "caution": "The crystal's structure or ground state is in some doubt; see the notes after the results.", "structure": {"cell": {"a": 6.539, "c": 7.691}, "sites": [["Li", "4d", 0, 0.5, 0.25], ["Eu", "2a", 0, 0, 0], ["Ge", "2b", 0, 0, 0.5], ["S", "8i", 0.1973, 0.1973, 0.336]], "relaxed_in": "r²SCAN", "starting_structure": "a measured one from the Crystallography Open Database"}, "values": {"sites": {"Li": {"Vzz_1e21_V_per_m2": 0.195, "asymmetry": 0.0, "Vzz_axis": "along c", "isotope": "7Li", "quadrupole_coupling_size_MHz": 0.189, "highest_NQR_line_MHz": 0.094}, "Eu": {"Vzz_1e21_V_per_m2": -1.45, "asymmetry": 0.0, "isotope": "151Eu", "quadrupole_coupling_size_MHz": 31.6, "highest_NQR_line_MHz": 9.48}, "Ge": {"Vzz_1e21_V_per_m2": 0.73, "asymmetry": 0.0, "isotope": "73Ge", "quadrupole_coupling_size_MHz": 3.45, "highest_NQR_line_MHz": 0.576}, "S": {"Vzz_1e21_V_per_m2": 13.8, "asymmetry": 0.16, "isotope": "33S", "quadrupole_coupling_size_MHz": 23.1, "highest_NQR_line_MHz": 11.6}}}, "ground_state": {"method": "r²SCAN", "program": "dft", "energy_above_hull_meV_per_atom": 0, "magnetic_order": "antiferromagnetic", "kind_of_order_is_decided_in_this_method": false}, "notes_on_the_results": {"notes": ["The remaining notes are on the crystal's structure and ground state.", "The magnetic order is undecided, since the lowest states are too close to rank with confidence."]}, "run_times": {"this_property": ["r²SCAN single point with electric field gradients (16 atoms, 108 k-points, spin-polarised): 22 s on 4 vCPUs (AMD EPYC)."]}}